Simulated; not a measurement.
{"formula": "Lu6Ni2Sn", "space_group": "Immm", "property": "Bader charges", "method": {"name": "r²SCAN, with Bader's analysis of the density", "program": "our DFT code", "known_error": "In our tests on over 100 crystals, our DFT code's and VASP's mean charges of an element differed by 0.01 e in the median, and by about 0.3 e at most, in perchlorates, where our DFT code's match a calculation with all the electrons."}, "notes": ["Sites are numbered by element in the order of the structure's list, and are given only where an element's atoms differ by 0.05 e or more.", "A Bader charge is not an oxidation state: in a salt it's usually smaller, and in an alloy it also counts how the atoms share the space.", "Our own script averages the atoms' charges, and gives any maximum of the density on a bond between two like atoms of a non-metal or metalloid to those atoms.", "Electrons between the atoms, as in an electride, count as an atom's unless the density has a maximum there.", "The values leave out spin–orbit coupling."], "structure": {"cell": {"a": 9.13, "b": 9.361, "c": 9.823}, "sites": [["Lu", "8l", 0, 0.2911, 0.2323], ["Lu", "8m", 0.194, 0, 0.1748], ["Lu", "8n", 0.2921, 0.3169, 0], ["Ni", "4g", 0, 0.1456, 0], ["Ni", "4i", 0, 0, 0.3754], ["Sn", "2b", 0, 0.5, 0.5], ["Sn", "2d", 0.5, 0, 0.5]], "relaxed_in": "r²SCAN", "starting_structure": "a measured one from the Crystallography Open Database"}, "values": {"mean_charges_e": {"Lu": 1.04, "Ni": -2.04, "Sn": -2.16}, "charges_of_unlike_sites_e": {"Lu1": 0.83, "Lu2": 1.12, "Lu3": 1.17, "Ni1": -1.97, "Ni2": -2.11, "Sn1": -2.28, "Sn2": -2.03}, "mean_basin_volumes_Å3": {"Lu": 20.2, "Ni": 24.5, "Sn": 39.5}}, "ground_state": {"method": "r²SCAN", "program": "our DFT code", "energy_above_hull_meV_per_atom": 21, "magnetic_order": "none"}, "run_times": {"this_property": ["Our DFT code, r²SCAN single point with Bader charges (18 atoms, 6×6×6 k-mesh): 32 s on 16 vCPUs (AMD EPYC)."]}}